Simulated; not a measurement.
{"series": "Core levels of the products of the adsorption of the chlorosilanes on bare Pd(111)", "what_changes": "the number of Cl", "about": "These values are gathered from the members' own records, and the series may have further members that aren't given here. A pair of members is compared in the methods that have both. The methods disagree on it if two put it in opposite orders, each by more than any stated margin, and it's otherwise too close to tell if one is within that margin. Signs are counted likewise. A percentage is null where the mean size is within the margin. Agreement between methods doesn't show that they're right.", "quantities": [{"quantity": "Si 2p3/2 binding energy from the Fermi level, in eV", "methods_and_checks": ["Plane-wave PAW DFT in VASP 6.6.1, as the difference of total energies with and without a core hole, corrected on a surface for the hole's periodic images. Each functional takes the same structure, which r²SCAN+rVV10 in our DFT code relaxed, mostly from a learned potential's proposal. Each element's binding energies are tied to one measured line, so the functionals' agreement on their size shows little, and it's their changes between members that test them. The runs have a frozen core, and on our test molecules r²SCAN's 2p shifts of Al, Si, P and S were on average 6 to 7% larger than all-electron PySCF's, by up to 0.6 eV, and some metals' were off by as large a share or more. A small shift whose initial- and final-state parts nearly cancel can be off by a larger one. A member with unlike atoms of an element gives the sort that its note names. Unless the quantity names an element, that atom can be of another element from one member to the next, as the one that binds comes first. Outside metals each face has its own zero, its vacuum level, so a change of binding energy between faces includes that of their potentials, and spectra wouldn't show it as it stands. Members can differ in their site and coverage, and their own records have the known errors."], "members": [{"member": "SiH4", "note": "2p3/2 of Si in SiH, bonded to H, and to 3 Pd of the surface; its sort is unchecked against measurements", "r²SCAN": 99.45, "RPBE": 99.51, "PBEsol": 99.6}, {"member": "SiH2Cl2", "note": "2p3/2 of Si in Cl2Si, bonded to 2 Cl, and to 3 Pd of the surface; its sort is unchecked against measurements", "r²SCAN": 100.6, "RPBE": 100.59, "PBEsol": 100.63}, {"member": "SiHCl3", "note": "2p3/2 of Si in Cl3Si, bonded to 3 Cl, and to 3 Pd of the surface; its sort is unchecked against measurements", "r²SCAN": 101.07, "RPBE": 101.04, "PBEsol": 101.05}, {"member": "SiCl4", "note": "2p3/2 of Si in Cl3Si, bonded to 3 Cl, and to 3 Pd of the surface; its sort is unchecked against measurements", "r²SCAN": 101.07, "RPBE": 101.04, "PBEsol": 101.05}], "agreement": {"margin": 0.1, "all methods": {"on_each_member's_sign": {"agree": 4, "disagree": 0}, "on_each_pair's_order": {"agree": 5, "disagree": 0, "too_close_to_tell": 1}}, "RPBE against r²SCAN": {"on_each_member's_sign": {"agree": 4, "disagree": 0}, "on_each_pair's_order": {"agree": 5, "disagree": 0, "too_close_to_tell": 1}, "mean_difference": -0.0025, "mean_absolute_difference_as_percent_of_the_mean_size": 0.0, "mean_absolute_difference_in_changes_between_members_as_percent_of_their_mean_size": 5.4}, "PBEsol against r²SCAN": {"on_each_member's_sign": {"agree": 4, "disagree": 0}, "on_each_pair's_order": {"agree": 5, "disagree": 0, "too_close_to_tell": 1}, "mean_difference": 0.035, "mean_absolute_difference_as_percent_of_the_mean_size": 0.1, "mean_absolute_difference_in_changes_between_members_as_percent_of_their_mean_size": 10.5}}}, {"quantity": "shift of the named atom's line from the free molecule's, in eV", "methods_and_checks": ["Plane-wave PAW DFT in VASP 6.6.1, as the difference of total energies with and without a core hole, corrected on a surface for the hole's periodic images. Each functional takes the same structure, which r²SCAN+rVV10 in our DFT code relaxed, mostly from a learned potential's proposal. Each element's binding energies are tied to one measured line, so the functionals' agreement on their size shows little, and it's their changes between members that test them. The runs have a frozen core, and on our test molecules r²SCAN's 2p shifts of Al, Si, P and S were on average 6 to 7% larger than all-electron PySCF's, by up to 0.6 eV, and some metals' were off by as large a share or more. A small shift whose initial- and final-state parts nearly cancel can be off by a larger one. A member with unlike atoms of an element gives the sort that its note names. Unless the quantity names an element, that atom can be of another element from one member to the next, as the one that binds comes first. Outside metals each face has its own zero, its vacuum level, so a change of binding energy between faces includes that of their potentials, and spectra wouldn't show it as it stands. Members can differ in their site and coverage, and their own records have the known errors."], "members": [{"member": "SiH4", "note": "2p3/2 of Si in SiH, bonded to H, and to 3 Pd of the surface; counted from free SiH4's Si bonded to 4 H; its sort is unchecked against measurements", "r²SCAN": -2.37, "RPBE": -2.51, "PBEsol": -2.11}, {"member": "SiH2Cl2", "note": "2p3/2 of Si in Cl2Si, bonded to 2 Cl, and to 3 Pd of the surface; counted from free SiH2Cl2's Si bonded to 2 H and 2 Cl; its sort is unchecked against measurements", "r²SCAN": -2.97, "RPBE": -3.03, "PBEsol": -2.7}, {"member": "SiHCl3", "note": "2p3/2 of Si in Cl3Si, bonded to 3 Cl, and to 3 Pd of the surface; counted from free SiHCl3's Si bonded to H and 3 Cl; its sort is unchecked against measurements", "r²SCAN": -3.2, "RPBE": -3.2, "PBEsol": -2.94}, {"member": "SiCl4", "note": "2p3/2 of Si in Cl3Si, bonded to 3 Cl, and to 3 Pd of the surface; counted from free SiCl4's Si bonded to 4 Cl; its sort is unchecked against measurements", "r²SCAN": -3.85, "RPBE": -3.79, "PBEsol": -3.54}], "agreement": {"margin": 0.1, "all methods": {"on_each_member's_sign": {"agree": 4, "disagree": 0}, "on_each_pair's_order": {"agree": 6, "disagree": 0}}, "RPBE against r²SCAN": {"on_each_member's_sign": {"agree": 4, "disagree": 0}, "on_each_pair's_order": {"agree": 6, "disagree": 0}, "mean_difference": -0.035, "mean_absolute_difference_as_percent_of_the_mean_size": 2.1, "mean_absolute_difference_in_changes_between_members_as_percent_of_their_mean_size": 14.1}, "PBEsol against r²SCAN": {"on_each_member's_sign": {"agree": 4, "disagree": 0}, "on_each_pair's_order": {"agree": 6, "disagree": 0}, "mean_difference": 0.275, "mean_absolute_difference_as_percent_of_the_mean_size": 8.9, "mean_absolute_difference_in_changes_between_members_as_percent_of_their_mean_size": 3.4}}}, {"quantity": "shift from the substrate's own line, of a surface atom that the species has changed, in eV", "methods_and_checks": ["Plane-wave PAW DFT in VASP 6.6.1, as the difference of total energies with and without a core hole, corrected on a surface for the hole's periodic images. Each functional takes the same structure, which r²SCAN+rVV10 in our DFT code relaxed, mostly from a learned potential's proposal. Each element's binding energies are tied to one measured line, so the functionals' agreement on their size shows little, and it's their changes between members that test them. The runs have a frozen core, and on our test molecules r²SCAN's 2p shifts of Al, Si, P and S were on average 6 to 7% larger than all-electron PySCF's, by up to 0.6 eV, and some metals' were off by as large a share or more. A small shift whose initial- and final-state parts nearly cancel can be off by a larger one. A member with unlike atoms of an element gives the sort that its note names. Unless the quantity names an element, that atom can be of another element from one member to the next, as the one that binds comes first. Outside metals each face has its own zero, its vacuum level, so a change of binding energy between faces includes that of their potentials, and spectra wouldn't show it as it stands. Members can differ in their site and coverage, and their own records have the known errors."], "members": [{"member": "SiH4", "note": "3d5/2 of surface Pd bonded to 9 Pd, and to Si of the species; its sort is unchecked against measurements", "r²SCAN": 0.85, "RPBE": 0.75, "PBEsol": 0.69}, {"member": "SiH2Cl2", "note": "3d5/2 of surface Pd bonded to 9 Pd, and to Si of the species; the mean of 1 at 0.02 and 1 at 0.81 in r²SCAN; its sort is unchecked against measurements", "r²SCAN": 0.42, "RPBE": 0.35, "PBEsol": 0.32}, {"member": "SiHCl3", "note": "3d5/2 of surface Pd bonded to 9 Pd, and to Si of the species; its sort is unchecked against measurements", "r²SCAN": 0.35, "RPBE": 0.29, "PBEsol": 0.26}, {"member": "SiCl4", "note": "3d5/2 of surface Pd bonded to 9 Pd, and to Si of the species; its sort is unchecked against measurements", "r²SCAN": 0.28, "RPBE": 0.22, "PBEsol": 0.19}], "agreement": {"margin": 0.1, "all methods": {"on_each_member's_sign": {"agree": 4, "disagree": 0}, "on_each_pair's_order": {"agree": 4, "disagree": 0, "too_close_to_tell": 2}}, "RPBE against r²SCAN": {"on_each_member's_sign": {"agree": 4, "disagree": 0}, "on_each_pair's_order": {"agree": 4, "disagree": 0, "too_close_to_tell": 2}, "mean_difference": -0.0725, "mean_absolute_difference_as_percent_of_the_mean_size": 15.3, "mean_absolute_difference_in_changes_between_members_as_percent_of_their_mean_size": 7.3}, "PBEsol against r²SCAN": {"on_each_member's_sign": {"agree": 4, "disagree": 0}, "on_each_pair's_order": {"agree": 4, "disagree": 0, "too_close_to_tell": 2}, "mean_difference": -0.11, "mean_absolute_difference_as_percent_of_the_mean_size": 23.2, "mean_absolute_difference_in_changes_between_members_as_percent_of_their_mean_size": 12.4}}}, {"quantity": "Cl 2p3/2 binding energy from the Fermi level, in eV", "methods_and_checks": ["Plane-wave PAW DFT in VASP 6.6.1, as the difference of total energies with and without a core hole, corrected on a surface for the hole's periodic images. Each functional takes the same structure, which r²SCAN+rVV10 in our DFT code relaxed, mostly from a learned potential's proposal. Each element's binding energies are tied to one measured line, so the functionals' agreement on their size shows little, and it's their changes between members that test them. The runs have a frozen core, and on our test molecules r²SCAN's 2p shifts of Al, Si, P and S were on average 6 to 7% larger than all-electron PySCF's, by up to 0.6 eV, and some metals' were off by as large a share or more. A small shift whose initial- and final-state parts nearly cancel can be off by a larger one. A member with unlike atoms of an element gives the sort that its note names. Unless the quantity names an element, that atom can be of another element from one member to the next, as the one that binds comes first. Outside metals each face has its own zero, its vacuum level, so a change of binding energy between faces includes that of their potentials, and spectra wouldn't show it as it stands. Members can differ in their site and coverage, and their own records have the known errors."], "members": [{"member": "SiH2Cl2", "note": "2p3/2 of Cl in Cl2Si, bonded to Si; its sort is unchecked against measurements", "r²SCAN": 198.65, "RPBE": 198.66, "PBEsol": 198.61}, {"member": "SiHCl3", "note": "2p3/2 of Cl in Cl3Si, bonded to Si, and to Pd of the surface; its sort is unchecked against measurements", "r²SCAN": 198.19, "RPBE": 198.23, "PBEsol": 198.22}, {"member": "SiCl4", "note": "2p3/2 of Cl, bonded to 3 Pd of the surface; its sort is unchecked against measurements", "r²SCAN": 198.0, "RPBE": 198.09, "PBEsol": 198.15}], "agreement": {"margin": 0.1, "all methods": {"on_each_member's_sign": {"agree": 3, "disagree": 0}, "on_each_pair's_order": {"agree": 2, "disagree": 0, "too_close_to_tell": 1}}, "RPBE against r²SCAN": {"on_each_member's_sign": {"agree": 3, "disagree": 0}, "on_each_pair's_order": {"agree": 3, "disagree": 0}, "mean_difference": 0.0467, "mean_absolute_difference_as_percent_of_the_mean_size": 0.0, "mean_absolute_difference_in_changes_between_members_as_percent_of_their_mean_size": 12.3}, "PBEsol against r²SCAN": {"on_each_member's_sign": {"agree": 3, "disagree": 0}, "on_each_pair's_order": {"agree": 2, "disagree": 0, "too_close_to_tell": 1}, "mean_difference": 0.0467, "mean_absolute_difference_as_percent_of_the_mean_size": 0.0, "mean_absolute_difference_in_changes_between_members_as_percent_of_their_mean_size": 29.2}}}]}